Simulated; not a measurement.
{"formula": "C6H8Br2O2S", "space_group": "P-1", "property": "band gap", "method": {"name": "HSE06, without phonons or spin–orbit coupling, but for the values that name the coupling", "program": "dft", "known_error": "In our tests on crystals of molecules or rare-gas atoms, HSE06's gap was 2 to 4.6 eV narrower than our G₀W₀'s and 3.8 narrower than one measured band gap, though 0.3 above one edge of absorption."}, "structure": {"cell": {"a": 9.296, "b": 9.555, "c": 12.387, "alpha": 70.11, "beta": 73.65, "gamma": 62.06}, "sites": [["C", "2i", 0.0057, 0.2623, 0.2542], ["C", "2i", 0.0204, 0.2562, 0.3733], ["C", "2i", 0.1204, 0.6364, 0.5603], ["C", "2i", 0.1481, 0.7722, 0.0945], ["C", "2i", 0.1684, 0.1546, 0.408], ["C", "2i", 0.2115, 0.1242, 0.5216], ["C", "2i", 0.2979, 0.0718, 0.3188], ["C", "2i", 0.3166, 0.7708, 0.0521], ["C", "2i", 0.3422, 0.8895, 0.9448], ["C", "2i", 0.3697, 0.573, 0.2353], ["C", "2i", 0.3935, 0.3658, 0.9032], ["C", "2i", 0.4312, 0.6646, 0.1219], ["H", "2i", 0.0189, 0.3683, 0.1894], ["H", "2i", 0.0627, 0.8753, 0.1326], ["H", "2i", 0.1001, 0.6467, 0.4753], ["H", "2i", 0.1064, 0.7451, 0.7495], ["H", "2i", 0.095, 0.7658, 0.0288], ["H", "2i", 0.1086, 0.1713, 0.5867], ["H", "2i", 0.1642, 0.5097, 0.6097], ["H", "2i", 0.2898, -0.0033, 0.5547], ["H", "2i", 0.2512, 1.0133, 0.9453], ["H", "2i", 0.3146, 0.4961, 0.8857], ["H", "2i", 0.3404, 0.6313, 0.3056], ["H", "2i", 0.3769, 0.9443, 0.3527], ["H", "2i", 0.3732, 0.1394, 0.2692], ["H", "2i", 0.354, 0.3035, 0.989], ["H", "2i", 0.4515, 0.4439, 0.2608], ["H", "2i", 0.4648, 0.887, 0.9238], ["O", "2i", 0.0533, 0.6119, 0.3066], ["O", "2i", 0.1318, 0.9458, 0.2696], ["O", "2i", 0.2243, 0.4554, 0.1573], ["O", "2i", 0.254, 0.1102, 0.1029], ["S", "2i", 0.1787, 0.082, 0.2232], ["S", "2i", 0.1829, 0.5878, 0.2085], ["Br", "2i", 0.308, 0.8514, 0.8067], ["Br", "2i", 0.3129, 0.6892, 0.5324], ["Br", "2i", 0.342, 0.2886, 0.7939], ["Br", "2i", 0.3546, 0.2375, 0.5033]], "relaxed_in": "r²SCAN+rVV10", "starting_structure": "a measured one from the Crystallography Open Database"}, "values": {"band_gap_eV": 4.33, "gap_type": "direct", "valence_top_at": "Γ", "conduction_bottom_at": "Γ", "least_direct_gap_eV": 4.33, "band_gap_with_spin_orbit_eV": 4.31}, "ground_state": {"method": "r²SCAN+rVV10", "program": "dft", "energy_above_hull_meV_per_atom": 232, "band_gap_eV": 3.48, "magnetic_order": "none"}, "notes_on_the_results": {"notes": ["The gap with spin–orbit coupling is HSE06's, less the 0.02 eV that the coupling takes from the gap in r²SCAN on this structure."]}, "run_times": {"this_property": ["HSE06 single point with band energies (76 atoms, 8 k-points, bands at 5 k-points): 99 s on 32 vCPUs (Intel Xeon).", "r²SCAN single point, 2 runs (76 atoms): 26 s (12 k-points) and 60 s (48 k-points) on 16 vCPUs (Intel Xeon).", "r²SCAN single point with band energies, 3 runs (76 atoms, 12 k-points): from 12 s (bands at 15 k-points) to 92 s (bands at 68 k-points) on 16 vCPUs, summing to 2.1 min.", "r²SCAN+SOC single point with band energies (76 atoms, 12 k-points, with a search for the band edges over many further k-points): 52 s on 16 vCPUs (Intel Xeon).", "Together these used 2.1 vCPU-hours.", "Of these, the runs added for a study of the band edges with spin–orbit coupling (methods run: r²SCAN, r²SCAN+SOC) used 70 vCPU-minutes.", "A calculation may also rest on runs that weren't added for it."]}}